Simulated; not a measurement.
{"formula": "Rb2Np3IrO12", "space_group": "P1", "property": "Mössbauer parameters", "of": {"nucleus": "193Ir"}, "method": {"name": "r²SCAN", "program": "dft", "known_error": "These runs use the DFT code's usual PAW data, as the ground state did."}, "notes": ["The hyperfine field rests on the calculated magnetic order, leaves out its orbital and dipolar parts, which can be as large, and isn't given as a value. It has hardly been tested at this nucleus, and may be several times off.", "Spin–orbit coupling is left out, which can move the gradients at and beside Np and Ir. In our tests it moved some heavy elements' by next to nothing, and Bi's in Bi₂Se₃ by over half.", "The gradients are those of the magnetic state, whose order, uneven filling of the orbitals or slight distortion can give a site a gradient or an asymmetry that the structure's symmetry forbids.", "The gradient at Ir depends on how its open d shell is filled, which spin–orbit coupling, left out here, can change. In our tests on four salts of Fe with nearly degenerate d orbitals, the splittings were mostly 1.6 to 3 times too large.", "The remaining notes are on the crystal's structure and ground state.", "The ground state's moments on neptunium are the spins alone, without the orbital moments that spin–orbit coupling brings. The real moments on neptunium, and their order, may be quite different, or they may vanish.", "The magnetic orders were compared without spin–orbit coupling, which is strong on Ir, and can change which is lowest.", "r²SCAN+U can choose the wrong magnetic order, or give one to a crystal that really has none."], "caution": "The crystal's structure or ground state is in some doubt; see the notes after the results.", "values": {"sites": {"Ir": {"isomer_shift_mm_per_s": -0.71, "quadrupole_splitting_mm_per_s": -3.65, "Vzz_1e21_V_per_m2": -22.9, "asymmetry": 0.45, "Vzz_axis": "at 87° to its shortest bond (to O)", "contact_hyperfine_field_T": null}}}, "structure": {"cell": {"a": 7.487, "b": 7.491, "c": 7.512, "alpha": 62.93, "beta": 63.03, "gamma": 63.28}, "sites": [["Rb", "1a", 0, 0, 0], ["Rb", "1a", 0.2835, 0.2468, 0.2708], ["Np", "1a", 0.0598, 0.6576, 0.6684], ["Np", "1a", 0.5614, 0.1594, 0.6684], ["Np", "1a", 0.5617, 0.6592, 0.169], ["Ir", "1a", 0.5593, 0.66, 0.669], ["O", "1a", 0.2196, 0.3556, 0.7327], ["O", "1a", 0.2574, 0.7162, 0.7343], ["O", "1a", 0.2588, 0.7185, 0.3255], ["O", "1a", 0.487, 0.966, 0.6219], ["O", "1a", 0.4971, 0.9951, 0.977], ["O", "1a", 0.5083, 0.5885, 0.9671], ["O", "1a", 0.6052, 0.7372, 0.3718], ["O", "1a", 0.6144, 0.3243, 0.362], ["O", "1a", 0.6258, 0.3545, 0.7208], ["O", "1a", 0.8601, 0.6024, 0.6048], ["O", "1a", 0.8627, 0.6037, 0.01], ["O", "1a", 0.901, 0.9584, 0.6078]], "relaxed_in": "r²SCAN+U (U = 1 eV on Np)", "starting_structure": "a calculated one from the Alexandria database"}, "ground_state": {"method": "r²SCAN+U", "program": "dft", "energy_above_hull_meV_per_atom": 63, "magnetic_order": "ferrimagnetic", "kind_of_order_is_decided_in_this_method": false}, "notes_on_the_results": {"notes": ["The parameters are for atoms at rest. Velocities are for the γ ray of 73 keV. They are calculated without the U, on the structure and in the magnetic order that r²SCAN+U gave. The splitting has the sign of eQVzz, for the ground level's tabulated quadrupole moment Q of +751 mb (Stone, IAEA, INDC(NDS)-0833, 2021).", "At Ir the calculation gives a contact hyperfine field of size 31.7 T.", "By Löwdin's projections in the DFT code, Ir's d orbitals hold 6.87 electrons, and dxy + dx²−y² − (dxz + dyz)/2 − dz² is −0.48, with z along the axis of Vzz. These counts move charge from anions to cations, so they compare only between sites with like neighbours, and to about 0.03 electron. A positive imbalance makes Vzz more positive, but uneven p orbitals, which aren't counted, often outweigh it.", "The isomer shift is against Ir metal, from the density at the nucleus by a straight line that is fitted to the measured shifts of 7 sites. So few sites make the known error itself unsure, and five of them are complex ions, which we calculated in salts of our own choice.", "The remaining notes are on the crystal's structure and ground state.", "The crystal's relaxation began in space group R-3m with 18 atoms in the primitive cell, and didn't keep that symmetry.", "The magnetic order is undecided, since the lowest states are too close to rank with confidence.", "Against the structure on which the magnetic orders were first compared, the lowest one's relaxation shifts atoms by up to 0.54 Å.", "The electrons with a U may settle in several states, and this is the lowest that a search found in this cell.", "The crystal has moments on Ir, which has no U, and in our tests on such compounds so narrow a gap in r²SCAN+U was typically a seventh of HSE06's.", "We don't give the band gap with spin–orbit coupling, which is in doubt."]}, "run_times": {"this_property": ["r²SCAN single point with electric field gradients (36 atoms, 168 k-points, spin-polarised): 11 min on 16 vCPUs (Intel Xeon).", "r²SCAN single point with electric field gradients on a coarser k-mesh as a check (36 atoms, 108 k-points, spin-polarised): 6.3 min on 16 vCPUs (Intel Xeon).", "r²SCAN single point, 3 runs (36 atoms, spin-polarised): from 3.3 min (18 k-points) to 24 min (168 k-points) on 16 vCPUs (Intel Xeon), summing to 45 min.", "Together these used 17 vCPU-hours."]}}